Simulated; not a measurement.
{"formula": "C18H20N6O6", "space_group": "P-1", "property": "relaxed structure and formation energy", "method": {"name": "r²SCAN+rVV10", "program": "dft", "known_error": "On molecular and organic crystals with hydrogen in our tests, none with a Hubbard U, it put 14 formation energies 0.1 eV per atom below their measured enthalpies, and made volumes 5% too small, on average. Its competing phases and elements may have used any of our builds. Put on one zero, their energies agreed within 0.13 meV per atom in nine of ten, but about one magnetic run in fifty ended in another state."}, "notes": ["The hull is built from a list of measured and predicted phases of these elements, in the same method. Most of those were relaxed by a learned potential and then loosely by DFT, which in a few left the potential's cell as it was.", "The formation energy leaves out zero-point energy, which matters with so much hydrogen, and in our tests those of compounds rich in N–H bonds lay 0.06 to 0.19 eV per atom below their measured enthalpies.", "The cohesive energy is relative to free atoms, and not to free molecules.", "An organic compound can lie far above the hull and still keep, since its bonds change only over high barriers.", "The groups are judged by their atoms' distances, and leave out bonds to metals.", "A label such as C1 counts that element's sites, in the structure's order.", "The formation energy is relative to graphite, H₂ molecules, O₂ molecules and N₂ molecules.", "Our list of phases has no other structure of this formula, so none was compared.", "In a crystal of molecules, the gap in r²SCAN+rVV10 was typically 35 to 45% narrower than by G₀W₀ in our tests."], "caution": "Some of these results are doubtful; see the notes after them.", "values": {"formation_energy_eV_per_atom": -0.156, "energy_above_hull_meV_per_atom": 340, "cohesive_energy_eV_per_atom": 4.78, "band_gap_eV": 3.2, "gap_is_direct": false, "least_direct_gap_eV": 3.28, "density_g_per_cm3": 1.54, "volume_Å3_per_atom": 8.98, "magnetic_order": "none", "covalent_groups_of_non_metals_per_formula_unit": {"C18H20N4": 1, "NO3": 2}, "dimensions_of_bonding": 0, "is_polar": false, "nearest_neighbours_Å": {"H–N": 1.02, "C–H": 1.08, "O–N": 1.25, "C–N": 1.33, "C–C": 1.36}, "neighbours": {"C1, C3, C4, C5 and C7": "1 H at 1.08 to 1.09 Å and 2 C at 1.36 to 1.41 Å (C–C–C 118 to 121°)", "C2": "3 C (2 at 1.39 and 1 at 1.51 Å)", "C6": "1 H at 1.08 Å, 1 N at 1.36 Å and 1 C at 1.36 Å (N–C–C 121°)", "C8": "2 N at 1.33 and 1.36 Å and 1 C at 1.41 Å", "C9": "2 H at 1.09 Å (105° apart), 1 N at 1.44 Å and 1 C at 1.51 Å (N–C–C 114°)", "H1, H2, H3, H4, H5, H7, H9 and H10": "1 C at 1.08 to 1.09 Å", "H6 and H8": "1 N at 1.02 to 1.04 Å, facing 1 O at 1.77 to 1.85 Å (N–H···O 154 to 172°)", "O1, O2 and O3": "1 N at 1.25 to 1.26 Å", "N1 and N3": "1 H at 1.02 to 1.04 Å and 2 C at 1.33 to 1.44 Å (C–N–C 122 to 125°)", "N2": "3 O (2 at 1.25 and 1 at 1.26 Å)"}, "lowest_mixture_of_other_formulas": [{"formula": "NH4CH2O2N", "space_group": "Ibam", "share_of_atoms": 0.55, "formation_energy_eV_per_atom": -0.731, "structure_is_from": "the Materials Project"}, {"formula": "C", "share_of_atoms": 0.31}, {"formula": "NH3·H2O", "space_group": "Pbca", "share_of_atoms": 0.14, "formation_energy_eV_per_atom": -0.675}], "energy_above_that_mixture_meV_per_atom": 340}, "structure": {"cell": {"a": 7.45, "b": 8.532, "c": 8.552, "alpha": 65.75, "beta": 75.24, "gamma": 65.55}, "sites": [["C", "2i", 0.0138, 0.1321, 0.3403], ["C", "2i", 0.1724, 0.872, 0.5783], ["C", "2i", 0.1848, 0.0059, 0.4175], ["C", "2i", 0.1659, 0.6573, 0.2903], ["C", "2i", 0.1761, 0.4956, 0.2752], ["C", "2i", 0.206, 0.7905, 0.1448], ["C", "2i", 0.228, 0.4731, 0.1181], ["C", "2i", 0.2708, 0.6128, 0.9702], ["C", "2i", 0.3608, 0.7323, 0.6566], ["H", "2i", 0.0256, 0.2342, 0.2144], ["H", "2i", 0.1284, 0.6776, 0.4129], ["H", "2i", 0.1479, 0.3862, 0.3891], ["H", "2i", 0.2017, 0.9202, 0.1407], ["H", "2i", 0.2422, 0.3496, 0.1007], ["H", "2i", 0.2812, 0.8778, 0.8851], ["H", "2i", 0.3295, 0.01, 0.3525], ["H", "2i", 0.3202, 0.4811, 0.8041], ["H", "2i", 0.4455, 0.8014, 0.6742], ["H", "2i", 0.456, 0.6634, 0.5663], ["O", "2i", 0.2528, 0.1772, 0.9415], ["O", "2i", 0.3189, 0.0781, 0.7283], ["O", "2i", 0.3193, 0.3479, 0.6803], ["N", "2i", 0.2557, 0.7681, 0.9892], ["N", "2i", 0.2969, 0.201, 0.7845], ["N", "2i", 0.3294, 0.5918, 0.8167]], "relaxed_in": "r²SCAN+rVV10", "before_relaxation": {"source": "a measured one from the Crystallography Open Database", "space_group": "P-1", "cell": {"a": 7.945, "b": 8.604, "c": 8.71, "alpha": 64.75, "beta": 73.33, "gamma": 63.46}, "sites": [["C", "2i", 0.0098, 0.1349, 0.3437], ["C", "2i", 0.1647, 0.8743, 0.5785], ["C", "2i", 0.1719, 0.0117, 0.4208], ["C", "2i", 0.1749, 0.6535, 0.2863], ["C", "2i", 0.1904, 0.4919, 0.2739], ["C", "2i", 0.2085, 0.7866, 0.1425], ["C", "2i", 0.2382, 0.4705, 0.1196], ["C", "2i", 0.2716, 0.6127, 0.9707], ["C", "2i", 0.3458, 0.7378, 0.6551], ["H", "2i", 0.0184, 0.2256, 0.2375], ["H", "2i", 0.1421, 0.6693, 0.3916], ["H", "2i", 0.1679, 0.398, 0.3717], ["H", "2i", 0.2005, 0.8947, 0.1495], ["H", "2i", 0.249, 0.3617, 0.112], ["H", "2i", 0.2711, 0.8564, 0.8996], ["H", "2i", 0.2879, 0.021, 0.366], ["H", "2i", 0.3418, 0.4891, 0.815], ["H", "2i", 0.4057, 0.8053, 0.6715], ["H", "2i", 0.4309, 0.6782, 0.5742], ["O", "2i", 0.2506, 0.1836, 0.937], ["O", "2i", 0.3255, 0.0803, 0.7328], ["O", "2i", 0.3339, 0.342, 0.6855], ["N", "2i", 0.2534, 0.7672, 0.9891], ["N", "2i", 0.3049, 0.2025, 0.7868], ["N", "2i", 0.3217, 0.5947, 0.818]]}}, "measured": ["Measured at 295 K: a = 7.945 Å, b = 8.604 Å, c = 8.710 Å, α = 64.75°, β = 73.33° and γ = 63.46° (Deng et al., CrystEngComm, 2011; COD 7206679). The relaxed volume is 6.2% smaller. In the measured cell, the relaxed fractional coordinates put every atom but H within 0.12 Å of its measured place, and every H within 0.31 Å. A measured place of H is often rough, above all where it was found with X-rays, which hardly see H and put it too near the atom that it is bonded to."], "notes_on_the_results": {"notes": ["DFT reaches this structure both by itself and after a learned potential has taken the relaxation's first steps. No distortion of lower symmetry was looked for, except any that an order of spins or orbitals brings, so the crystal may be unstable against one.", "Its volume ends 6% smaller and its cell's a ends 6% shorter than in the measured structure from which it began. The calculation leaves out thermal and zero-point expansion.", "The strongest bonds, judged by their lengths, form separate C₁₈H₂₀N₄ and NO₃ groups, and the shortest contact between those is H–O at 1.77 Å. Between atoms other than H it is O–N at 2.80 Å.", "No moments survive from a start with parallel spins.", "The band gap is indirect, from the zone-boundary point k = (0.5, 0, 0.5) to the zone-boundary point k = (0.5, 0.5, 0). The least direct gap lies at the zone-boundary point k = (0.5, 0.5, 0). Here k is in the reciprocal axes of the conventional cell."]}, "run_times": {"relaxation_and_ground_state": ["The learned potential PET-MAD, first guess at the structure, which DFT may not use (50 atoms): 36 s on 4 vCPUs (AMD EPYC).", "r²SCAN+rVV10 single point, 2 runs (50 atoms, 3×3×3 k-mesh, spin-polarised): 12 s each on 16 vCPUs (AMD EPYC).", "r²SCAN+rVV10 relaxation, 5 runs (50 atoms): from 11 s (3×3×3 k-mesh, 2 steps) to 37 s (3×3×3 k-mesh, 17 steps) on 16 vCPUs (AMD EPYC), summing to 1.9 min.", "r²SCAN+rVV10 single point with band energies, 3 runs (50 atoms, 3×3×3 k-mesh): from 10 s (bands at 15 k-points) to 18 s (bands at 126 k-points) on 16 vCPUs (AMD EPYC), summing to 43 s.", "Together these used 50 vCPU-minutes."]}}